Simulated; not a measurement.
{"formula": "SnV2O6", "space_group": "P-31m", "property": "surface energy and work function", "of": {"face": "(1 0 -1 1)", "termination": "O, with O at 0.36 Å and V at 0.74 Å beneath it as cut"}, "method": {"name": "r²SCAN on a slab", "program": "dft", "known_error": "In our r²SCAN tests on four faces of Fe and Ni, work functions were 0.25 to 1.0 eV too low, and Fe's mean surface energy matched measurement; other magnets' are untested."}, "notes": ["The slab was started in the crystal's magnetic order, and no other was tried at the face.", "The surface stress is rough: in our test on one face of a metal, it went from 0.8 to 1.9 N/m with the mesh and the thickness.", "The moments are sizes, for each element's outermost atoms, however deep those lie. Each is within a sphere whose radius is about 0.4 of its atom's shortest bond, so a change in that bond at the face changes the value by that alone.", "The cut breaks 6.6 Sn–O (2.07 Å) and 6.6 V–O (1.94 Å) bonds per nm², for the two new faces together.", "The slab is bare and stoichiometric. A learned potential (PET-OMat) chose its cut and starting positions, from which r²SCAN relaxed it. A reconstruction may have been missed, and no other thickness was tried.", "The values leave out spin–orbit coupling.", "The remaining notes are on the crystal's structure and ground state.", "Without a U, r²SCAN can turn an insulating oxide or halide with moments into a metal.", "r²SCAN can give a metal moments that are too large, or that the real one lacks, and can choose the wrong order."], "caution": "The crystal's structure or ground state is in some doubt; see the notes after the results.", "structure": {"cell": {"a": 4.873, "c": 4.545}, "sites": [["Sn", "1a", 0, 0, 0], ["V", "2d", "1/3", "2/3", 0.5], ["O", "6k", 0.3454, 0, 0.2658]], "relaxed_in": "r²SCAN", "starting_structure": "a calculated one, made by putting other elements into a structure from the Materials Project or the Crystallography Open Database and relaxing it with the learned potential PET-OMat", "slab": {"atoms": 36, "thickness_A": 12.4, "surface_cell": {"a": 4.86, "b": 6.7, "gamma": 112.2}}}, "values": {"surface_energy_J_per_m2": 0.92, "work_function_eV": 5.26, "tensile_surface_stress_averaged_over_directions_N_per_m": 0.9, "outer_atoms_move_out_from_slab_middle_A": {"O": -0.02}, "moment_within_spheres_of_topmost_atoms_μB": {"V": 0.55}, "their_moment_within_spheres_in_the_crystal_μB": {"V": 0.77}}, "ground_state": {"method": "r²SCAN", "program": "dft", "energy_above_hull_meV_per_atom": 52, "magnetic_order": "ferromagnetic"}, "notes_on_the_results": {"notes": ["The remaining notes are on the crystal's structure and ground state.", "A distortion to a lower symmetry strains the crystal by up to 1.2% and shifts atoms by up to 0.06 Å, which is averaged out in the structure that is given."]}, "run_times": {"this_property": ["The learned potential PET-OMat, first guess at the structure, which DFT may not use (18 atoms): 8 s on 4 vCPUs (AMD EPYC).", "The learned potential PET-OMat, screening and relaxations of candidate slabs, 4 runs: from 60 s (at most 96 atoms, 1 face) to 5.7 min (at most 165 atoms, 5 faces) on 16 vCPUs (AMD EPYC), summing to 11 min.", "r²SCAN relaxation in a fixed cell (108 atoms, 16 k-points, spin-polarised, cell with vacuum, 13 steps): 22 s on one H100 GPU.", "r²SCAN relaxation in a fixed cell, 4 runs (spin-polarised, cell with vacuum): from 2.0 min (36 atoms, 48 k-points, 8 steps) to 13 min (108 atoms, 16 k-points, 12 steps) on 16 vCPUs (AMD EPYC), summing to 23 min.", "r²SCAN single point, 7 runs (spin-polarised): from 96 s (18 atoms, 1,188 k-points) to 11 min (108 atoms, 36 k-points, cell with vacuum) on 16 vCPUs (AMD EPYC), summing to 28 min.", "r²SCAN single point (18 atoms, 1,260 k-points, spin-polarised): 6 s on one H100 GPU.", "r²SCAN single point with band energies, 2 runs (spin-polarised, cell with vacuum): 4.0 min (54 atoms, 84 k-points, bands at 22 k-points) and 8.9 min (108 atoms, 36 k-points, bands at 14 k-points) on 16 vCPUs (AMD EPYC).", "Together these used 20 vCPU-hours and 27 s of an H100.", "These runs were for 5 cuts of its faces together."]}}